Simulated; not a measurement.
{"formula": "Co3Al2Si3", "space_group": "P-1", "property": "electric field gradients and quadrupole couplings", "method": {"name": "r²SCAN", "program": "dft", "known_error": "In our tests on 74 crystals, none a known magnet or with a U, 83 quadrupole couplings lay typically 10% from the measured ones, but small ones can be far off, and in four salts with nearly degenerate d orbitals Fe's Mössbauer splittings were mostly 1.6 to 3 times too large."}, "notes": ["The gradients are for atoms at rest. Vzz is the tensor's principal value of largest size. A coupling is the size of eQVzz/h, for the isotope's tabulated quadrupole moment Q (Stone, IAEA, INDC(NDS)-0833, 2021). A site's number counts its element's sites in the structure's order.", "The gradients are those of the magnetic state, whose order, uneven filling of the orbitals or slight distortion can give a site a gradient or an asymmetry that the structure's symmetry forbids. Where it makes a site's atoms differ, the largest is given. An NQR line leaves out the hyperfine field of that order, which would split it.", "The remaining notes are on the crystal's structure and ground state.", "r²SCAN puts the magnetic metals Cr, Fe and Co too low in energy beside many of their compounds, so one that has been made can seem unstable, most of all where that element is among its competing phases."], "caution": "Some of these results are doubtful; see the notes after them.", "structure": {"cell": {"a": 4.662, "b": 6.259, "c": 7.346, "alpha": 97.48, "beta": 108.44, "gamma": 103.81}, "sites": [["Co", "2i", 0.0152, 0.2998, 0.4148], ["Co", "2i", 0.1374, 0.3191, 0.0622], ["Co", "2i", 0.3838, 0.0071, 0.2219], ["Al", "2i", 0.0904, 0.65, 0.2767], ["Al", "2i", 0.3956, 0.675, 0.0083], ["Si", "2i", 0.1497, 0.9884, 0.8709], ["Si", "2i", 0.2701, 0.0468, 0.5127], ["Si", "2i", 0.4569, 0.5903, 0.6474]], "relaxed_in": "r²SCAN", "starting_structure": "a guess, made by putting other elements into another crystal's structure, and relaxing or resizing it with learned potentials"}, "values": {"sites": {"Co1": {"Vzz_1e21_V_per_m2": 4.22, "asymmetry": 0.43, "isotope": "59Co", "quadrupole_coupling_size_MHz": 42.8, "highest_NQR_line_MHz": 9.0}, "Co2": {"Vzz_1e21_V_per_m2": -3.02, "asymmetry": 0.28, "isotope": "59Co", "quadrupole_coupling_size_MHz": 30.7, "highest_NQR_line_MHz": 6.53}, "Co3": {"Vzz_1e21_V_per_m2": -4.7, "asymmetry": 0.81, "isotope": "59Co", "quadrupole_coupling_size_MHz": 47.8, "highest_NQR_line_MHz": 9.52}, "Al1": {"Vzz_1e21_V_per_m2": 3.3, "asymmetry": 0.38, "Vzz_axis": "at 63° to its shortest bond (to Co)", "isotope": "27Al", "quadrupole_coupling_size_MHz": 11.7, "highest_NQR_line_MHz": 3.42}, "Al2": {"Vzz_1e21_V_per_m2": 4.3, "asymmetry": 0.42, "Vzz_axis": "at 72° to its shortest bond (to Co)", "isotope": "27Al", "quadrupole_coupling_size_MHz": 15.3, "highest_NQR_line_MHz": 4.43}, "Si1": {"Vzz_1e21_V_per_m2": 2.78, "asymmetry": 0.81}, "Si2": {"Vzz_1e21_V_per_m2": -3.27, "asymmetry": 0.7}, "Si3": {"Vzz_1e21_V_per_m2": -4.04, "asymmetry": 0.92}}}, "ground_state": {"method": "r²SCAN", "program": "dft", "energy_above_hull_meV_per_atom": 113, "magnetic_order": "ferromagnetic", "kind_of_order_is_decided_in_this_method": false}, "notes_on_the_results": {"notes": ["By Löwdin's projections, Al1's p orbital along the axis of Vzz holds 0.62 electrons, and the two across it 0.79 each on average; Al2's p orbital along the axis of Vzz holds 0.64 electrons, and the two across it 0.82 each on average. These counts move charge from anions to cations, so they compare only between sites with like neighbours, and to about 0.03 electron. In our tests an imbalance of under 0.2 electron followed the gradient poorly.", "At Co1, Co2, Co3, Si1, Si2 and Si3, a coarser mesh of k-points may change the gradient by up to a quarter, or by 0.04 × 10²¹ V/m² where it is small.", "Where the asymmetry is near 1, Vzz's sign and axis say little.", "The remaining notes are on the crystal's structure and ground state.", "The magnetic order is undecided, since the lowest states are too close to rank with confidence. DFT often gives a metal weak moments that the real one lacks, so this one's may not be real."]}, "run_times": {"this_property": ["r²SCAN single point with electric field gradients, 2 runs (16 atoms, spin-polarised): 85 s (528 k-points) and 3.5 min (1,120 k-points) on 16 vCPUs (AMD EPYC).", "r²SCAN single point (16 atoms, 560 k-points, spin-polarised): 2.1 min on 16 vCPUs (AMD EPYC).", "Together these used 1.9 vCPU-hours."]}}